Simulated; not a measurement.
{"formula": "Bi2MgTe4", "space_group": "R-3m", "property": "electronic permittivity and Born charges", "method": {"name": "HSE06 perturbation theory, with the ions held, on the structure from r²SCAN+rVV10", "program": "dft", "known_error": "In our tests of HSE06 on 19 crystals without moments, the electronic permittivity was typically 2% from the measured one, and at worst 35% too low."}, "notes": ["The indices and the reflectance, at normal incidence, hold well below the gap and above the vibrations, and the polarisability is by Clausius and Mossotti's relation. A single permittivity is a mean over directions, and the single index and the reflectance follow from the mean electronic permittivity. The principal indices are listed lowest first, and the birefringence is their spread.", "Tensors have x along a and y in the plane of a and b, and a Born tensor is that of the atom at its site's listed position, with a row for each direction of the field. An element's sites are numbered in the structure's order.", "The structure's stability wasn't tested in HSE06.", "The remaining notes are on the crystal's structure and ground state.", "The ground state's two gaps alone don't show whether spin–orbit coupling has inverted the bands.", "Without spin–orbit coupling, the gap in r²SCAN+rVV10 of a compound of Pb, Bi or Po can be far wider than the real one, as it is in PbTe and Bi₂Te₃.", "With spin–orbit coupling a gap in r²SCAN+rVV10 is usually too narrow, unless the bands are inverted, so it needn't be nearer the real one than the gap without."], "caution": "Some of these results are doubtful; see the notes after them.", "structure": {"cell": {"a": 4.347, "c": 41.814}, "sites": [["Bi", "6c", 0, 0, 0.4224], ["Mg", "3a", 0, 0, 0], ["Te", "6c", 0, 0, 0.1301], ["Te", "6c", 0, 0, 0.2947]], "relaxed_in": "r²SCAN+rVV10", "starting_structure": "a calculated one, made by putting other elements into a structure from the Materials Project or the Crystallography Open Database and relaxing it with the learned potential PET-OMat"}, "values": {"electronic_permittivity": 15.6, "refractive_index": 3.95, "principal_refractive_indices": [3.585, 4.121, 4.121], "birefringence": 0.536, "reflectance_below_the_gap": 0.355, "electronic_polarisability_Å3_per_formula_unit": 45.2, "electronic_permittivity_tensor": [[17.0, 0, 0], [0, 17.0, 0], [0, 0, 12.9]], "born_charges_e": [{"site": "Bi", "mean": 4.96, "tensor": [[6.2, 0, 0], [0, 6.2, 0], [0, 0, 2.47]]}, {"site": "Mg", "mean": 3.79, "tensor": [[3.82, 0, 0], [0, 3.82, 0], [0, 0, 3.74]]}, {"site": "Te1", "mean": -2.59, "tensor": [[-3.47, 0, 0], [0, -3.47, 0], [0, 0, -0.83]]}, {"site": "Te2", "mean": -4.26, "tensor": [[-4.64, 0, 0], [0, -4.64, 0], [0, 0, -3.51]]}]}, "ground_state": {"method": "r²SCAN+rVV10", "program": "dft", "energy_above_hull_meV_per_atom": 9, "magnetic_order": "none"}, "notes_on_the_results": {"notes": ["Those differ slightly, which adds to the error of any difference between the runs, and can by itself fail a check.", "The field's first k-mesh was too coarse, so HSE06's response is from a finer one.", "Where the gap without exact exchange is narrow or closed, as it is here, HSE06's electronic permittivity can be far off. In our test on PbS, as HSE06 relaxed it, it was 24% too low.", "Spin–orbit coupling more than halves the gap in r²SCAN+rVV10, so these values, which leave it out, may be far off."]}, "run_times": {"this_property": ["HSE06 single point (7 atoms, 49 k-points): 12 s on 16 vCPUs (AMD EPYC).", "HSE06 DFPT permittivity and Born charges with their ground state (7 atoms, 49 k-points): 13 min on 32 vCPUs (AMD EPYC).", "r²SCAN DFPT permittivity and Born charges with their ground state (7 atoms, 49 k-points): 2.1 min on 4 vCPUs (AMD EPYC).", "r²SCAN DFPT permittivity and Born charges with their ground state (7 atoms, 98 k-points, 392-point k-mesh for the density and further k-points of its own for the field's response): 47 s on 16 vCPUs (AMD EPYC).", "HSE06 DFPT permittivity and Born charges with their ground state (7 atoms, 128 k-points, further k-points of its own for the field's response): 2.8 min on 32 vCPUs (AMD EPYC).", "Together these used 9.1 vCPU-hours."]}}